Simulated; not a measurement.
{"film": "amorphous Y₂Si₂O₇", "guest": "Zr", "charge": "+4", "method": "Plane-wave PAW DFT in our DFT code, at Γ, in fixed periodic cells with one added atom of the guest. Many starts were proposed by a learned potential, and r²SCAN found every structure here, with a cutoff of 330 eV, coarse grids and a held total spin. Energies are single points at those structures, with a free spin and the program's search for lower electronic states, in r²SCAN, r²SCAN+rVV10 and PBEsol at 570 eV, and in HSE06 and DD-PBE0 at 510 eV. (The cutoffs are smooth, and the program's warnings quote their upper ends, 10% higher.) Another method may prefer another site, spin or path than r²SCAN's. DD-PBE0 is PBE0 with 1/ε∞ of exact exchange, here 0.32. A full shell with a wide gap was tested for a magnetic state only in r²SCAN. There is no spin–orbit coupling, and no thermal or zero-point term. A cell's highest filled and lowest empty Kohn–Sham levels are given where they lie at the guest, shifted for its images, which can put them outside the gap.", "cells": "The film is modelled by 5 periodic cells, with no surface, which were chosen from 8 for a low energy and a wide gap. They were quenched from the melt, with springs to keep hot anions from pairing: 5 by the learned potential NEP89, under 1 GPa, at a median of about 9 K/ps. The learned potential PET-MAD-S 1.6 then annealed each briefly and kept whichever of 210 or more local disturbances lowered it, and r²SCAN+rVV10 relaxed it to zero stress. This record uses 2 of them.", "check_against_measurements": "This film and charge haven't been checked. In the method's main check, which it missed, singly charged ions' barriers in SiO₂ and As₂Se₃ were about a quarter too low. Six looser comparisons were from 56% too low to 31% too high, and four disputed or doubtful measurements were missed by factors of 2 to 9.", "known_errors": "Cells' barriers scatter by a median 21% of their mean. A missed chain leaves a barrier too high, and a missed site too low. Searched twice as hard from another seed, 11 barriers under 2.8 eV moved by a mean of 7% (37% at worst). Higher ones are usually too high: 11 moved by a mean of 12% (39% at worst), mostly downwards. The RPA, at r²SCAN's structures, differed from 113 full shells' barriers by a mean of 4%, and VASP's r²SCAN from 14 barriers by 1%. In cells four times as large, 9 barriers at charge +1 moved by a mean of 1.4%, and 3 other saddles weren't found again. Real films have rarer and deeper traps, and other defects, than a few small cells do.", "film_alone": {"atoms_in_a_cell": {"O": 70, "Si": 20, "Y": 20}, "density_g_per_cm3": 4.04, "r²SCAN_permittivity_at_Γ_as_a_median_of_three_cells": {"static": 10.99, "optical": 3.09}, "gap_at_Γ_eV": {"r²SCAN": 4.9, "r²SCAN+rVV10": 4.79, "PBEsol": 4.26, "HSE06": 6.02, "DD-PBE0": 7.46}}, "definitions": "A cell's barrier is the highest top on the lowest chain of hops found that takes the guest from its lowest site to a site at least 10 Å away, and counts from the lowest site. The search, in r²SCAN, pulled the guest from the low sites in many directions, ran elastic bands between some of them, converged the saddles that mattered, and relaxed to both sides of each. The other methods were run only at the first site and r²SCAN's one or two highest tops, so they can miss their own highest. It's that atom's own barrier, with no field and no other defect. The charge is the whole cell's, and the barrier has no correction for its images. The film's strain energy is that of its atoms as they stand, with the guest taken away, over the untouched film. Its lasting change compares the last site with the first, each emptied and relaxed. Two of the film's atoms count as bonded up to 0.33 Å over their covalent radii's sum, unless both are Si, Ge, B or P and they share two or more N, O or C neighbours. A bond is listed as broken or made only if their distance also changes by over 0.5 Å, and a metal's contacts with metals, Si or Ge aren't listed.", "this_charge's_mean_energy_over_the_stablest_at_mid-gap_eV": {"r²SCAN": 0.0, "HSE06": 0.0}, "mean_barrier_eV": {"r²SCAN": 5.71, "r²SCAN+rVV10": 5.7, "PBEsol": 5.38, "HSE06": 5.77, "DD-PBE0": 5.89}, "methods_spread_percent_of_r²SCAN's": 9, "methods_agree_on_the_cells'_order": true, "rates": {"about": "log₁₀ of the rate a second of such a move, from each method's mean barrier, with an assumed prefactor of 10¹³ a second, no field, and the film and the charge unchanged. An error of 0.2 eV is 1.5 powers of ten at 400 °C.", "100 °C": {"r²SCAN": -64.1, "r²SCAN+rVV10": -64.0, "PBEsol": -59.7, "HSE06": -64.9, "DD-PBE0": -66.6, "r²SCAN's_slowest_and_fastest_cells": [-64.3, -64.0]}, "400 °C": {"r²SCAN": -29.7, "r²SCAN+rVV10": -29.7, "PBEsol": -27.3, "HSE06": -30.2, "DD-PBE0": -31.1, "r²SCAN's_slowest_and_fastest_cells": [-29.9, -29.7]}}, "by_cell": {"cell 1": {"search": "8 paths that a learned potential proposed, 455 pulls (11 of them drawing together atoms of the film that had lost a bond) and 15 bands met 355 sites and 41 converged saddles, in 29,111 force calls, of which the last 8,080 gained little or nothing. It had gone on from a lower site that was found after it first ended.", "barrier_eV": {"r²SCAN": 5.7, "r²SCAN+rVV10": 5.7, "PBEsol": 5.29, "HSE06": 5.69, "DD-PBE0": 5.77}, "r²SCAN": {"lowest_site": {"film's_bonds_changed": {"broken": {"Y–O": 9, "Si–O": 1}, "made": {"Y–O": 5, "Si–O": 1}}, "neighbours_Å": "O 1.96, O 2.03, O 2.11, O 2.19, O 2.20, O 2.41", "guest's_Bader_charge_e": 2.64, "cell's_moment_μB": 0, "lowest_empty_level": {"over_the_film's_valence_edge_eV": 3.18, "share_on_the_guest": 0.55}, "film's_strain_energy_eV": 8.12, "atoms_within_3.6_Å_of_the_guest_xyz": "O 1.90 0.31 -0.37; O -0.54 -1.00 1.68; O -0.43 0.36 -2.03; O 0.91 -1.93 -0.49; O 0.12 2.20 0.06; O -2.12 1.08 0.35; Si -1.48 2.52 -0.08; O 2.53 0.06 2.22; Si -1.09 1.67 -2.77; Y 2.29 -0.73 -2.44; Y 2.27 2.49 -0.70; Y -2.51 0.24 2.41; Si 0.50 -3.11 -1.56; Y 3.09 -1.55 0.70; O -0.64 1.14 3.29"}, "highest_top": {"distance_from_the_lowest_site_Å": 8.4, "film's_bonds_changed_since_then": {"broken": {"Y–O": 28}, "made": {"Y–O": 25}}, "neighbours_Å": "O 1.92, O 1.94, O 2.06, O 2.10, O 2.87", "guest's_Bader_charge_e": 2.64, "cell's_moment_μB": 0, "lowest_empty_level": {"over_the_film's_valence_edge_eV": 2.64, "share_on_the_guest": 0.57}, "film's_strain_energy_eV": 11.12, "atoms_within_3.6_Å_of_the_guest_xyz": "O -0.96 -1.18 1.16; O 0.35 -0.86 -1.71; O 1.59 1.08 0.73; O -0.87 1.49 1.21; Si 0.61 1.96 1.75; O -1.70 1.10 -2.02; Si 0.86 -2.45 -1.63; O 1.68 1.69 -2.15; O 2.07 -1.41 2.09; O -2.01 -2.22 -1.39; O 0.56 -3.26 -0.27; Y -1.99 0.12 2.74"}, "hops": [{"top_eV": 4.34, "top_is": "the highest point of a pull or a band, as no saddle converged", "neighbours_at_the_top_Å": "O 1.96, O 2.00, O 2.12, O 2.25, O 2.40, O 2.47, O 2.88", "next_site_eV": 2.22, "neighbours_there_Å": "O 1.99, O 2.05, O 2.06, O 2.13, O 2.19, O 2.22", "guest_moves_Å": 3.6, "film's_largest_move_Å": 4.4, "lesser_sites_passed": 3}, {"top_eV": 5.56, "top_is": "the highest point of a pull or a band, as no saddle converged", "neighbours_at_the_top_Å": "O 1.90, O 1.96, O 2.15, O 2.19, O 2.26, O 2.81, O 2.90", "next_site_eV": 0.19, "neighbours_there_Å": "O 1.94, O 2.13, O 2.17, O 2.18, O 2.19, O 2.26", "guest_moves_Å": 1.2, "film's_largest_move_Å": 2.2, "lesser_sites_passed": 2}, {"top_eV": 5.4, "top_is": "the highest point of a pull or a band, as no saddle converged", "neighbours_at_the_top_Å": "O 1.87, O 2.19, O 2.27, O 2.27, O 2.34, O 2.40, O 2.51", "next_site_eV": 2.6, "neighbours_there_Å": "O 1.92, O 2.08, O 2.09, O 2.14, O 2.21, O 2.22", "guest_moves_Å": 2.6, "film's_largest_move_Å": 1.3}, {"top_eV": 4.84, "neighbours_at_the_top_Å": "O 1.87, O 2.04, O 2.06, O 2.14, O 2.55, O 2.66, O 2.81", "next_site_eV": 2.21, "neighbours_there_Å": "O 1.93, O 2.04, O 2.06, O 2.13, O 2.29, O 2.45", "guest_moves_Å": 3.7, "film's_largest_move_Å": 3.1, "lesser_sites_passed": 1}, {"top_eV": 4.98, "top_is": "the highest point of a pull or a band, as no saddle converged", "neighbours_at_the_top_Å": "O 1.92, O 1.94, O 2.04, O 2.30, O 2.43, O 2.60, O 2.70", "next_site_eV": 0.5, "neighbours_there_Å": "O 1.91, O 2.14, O 2.14, O 2.15, O 2.33, O 2.36", "guest_moves_Å": 0.3, "film's_largest_move_Å": 1.8, "lesser_sites_passed": 1}, {"top_eV": 5.7, "top_is": "the highest point of a pull or a band, as no saddle converged", "neighbours_at_the_top_Å": "O 1.92, O 1.94, O 2.06, O 2.10, O 2.87", "next_site_eV": 3.35, "neighbours_there_Å": "O 1.96, O 2.04, O 2.09, O 2.10, O 2.20, O 2.21", "guest_moves_Å": 4.9, "film's_largest_move_Å": 3.9, "lesser_sites_passed": 8}], "film's_bonds_changed_at_the_end": {"broken": {"Y–O": 29}, "made": {"Y–O": 29}}, "lasting_change_in_the_film_eV": 1.11}}, "cell 2": {"search": "4 paths that a learned potential proposed, 509 pulls (132 of them drawing together atoms of the film that had lost a bond) and 17 bands met 440 sites and 36 converged saddles, in 32,105 force calls, of which the last 6,382 gained little or nothing.", "barrier_eV": {"r²SCAN": 5.73, "r²SCAN+rVV10": 5.71, "PBEsol": 5.47, "HSE06": 5.85, "DD-PBE0": 6.01}, "r²SCAN": {"lowest_site": {"film's_bonds_changed": {"broken": {"Y–O": 48, "Si–O": 2}, "made": {"Y–O": 45, "Si–O": 3}}, "neighbours_Å": "O 1.98, O 2.01, O 2.04, O 2.07, O 2.20, O 2.33", "guest's_Bader_charge_e": 2.68, "cell's_moment_μB": 0, "film's_strain_energy_eV": 9.69, "atoms_within_3.6_Å_of_the_guest_xyz": "O -0.44 -1.76 0.79; O -1.33 1.16 0.97; O 1.14 0.54 -1.59; O 1.61 0.60 1.17; O -1.59 -0.51 -1.43; O 1.39 -1.76 -0.64; Si 1.99 -0.87 -1.87; Si 0.14 -3.06 -0.13; Y -3.33 0.24 0.40; Si 3.16 1.16 0.90"}, "highest_top": {"distance_from_the_lowest_site_Å": 4.9, "film's_bonds_changed_since_then": {"broken": {"Y–O": 37, "Si–O": 2}, "made": {"Y–O": 34, "Si–O": 1}}, "neighbours_Å": "O 2.02, O 2.08, O 2.14, O 2.22, O 2.25, O 2.31, O 2.69, O 2.74", "guest's_Bader_charge_e": 2.63, "cell's_moment_μB": 0, "lowest_empty_level": {"over_the_film's_valence_edge_eV": 2.56, "share_on_the_guest": 0.66}, "film's_strain_energy_eV": 11.18, "atoms_within_3.6_Å_of_the_guest_xyz": "O 1.85 0.07 0.82; O 1.15 -0.71 -1.59; O -0.44 1.16 -1.75; O -1.93 0.82 0.72; O -0.16 0.37 2.21; O -1.31 -1.11 -1.54; Si -0.17 -0.33 -2.49; O -1.62 -1.60 1.43; Si -1.73 -0.14 2.08; O 0.68 -2.62 0.45; Si 1.47 0.06 2.41; O 1.10 3.13 0.28; Y 2.77 -1.85 -0.31; Si -2.71 2.21 0.22; O 1.48 -1.50 2.86"}, "hops": [{"top_eV": 4.59, "top_is": "the highest point of a pull or a band, as no saddle converged", "neighbours_at_the_top_Å": "O 1.97, O 2.01, O 2.09, O 2.14, O 2.19, O 2.84, Y 2.93", "next_site_eV": 0.34, "neighbours_there_Å": "O 1.98, O 2.06, O 2.10, O 2.13, O 2.18, O 2.34", "guest_moves_Å": 0.1, "film's_largest_move_Å": 3.3, "lesser_sites_passed": 2}, {"top_eV": 5.52, "top_is": "the highest point of a pull or a band, as no saddle converged", "neighbours_at_the_top_Å": "O 1.89, O 2.04, O 2.15, O 2.20, O 2.23, O 2.84, O 2.90", "next_site_eV": 1.83, "neighbours_there_Å": "O 1.88, O 2.08, O 2.21, O 2.21, O 2.23, O 2.24", "guest_moves_Å": 3.7, "film's_largest_move_Å": 3.0, "lesser_sites_passed": 3}, {"top_eV": 5.73, "neighbours_at_the_top_Å": "O 2.02, O 2.08, O 2.14, O 2.22, O 2.25, O 2.31, O 2.69, O 2.74", "next_site_eV": 3.29, "neighbours_there_Å": "O 2.01, O 2.13, O 2.14, O 2.15, O 2.21, O 2.28, O 2.40", "guest_moves_Å": 2.4, "film's_largest_move_Å": 2.1, "lesser_sites_passed": 3}, {"top_eV": 5.18, "top_is": "the highest point of a pull or a band, as no saddle converged", "neighbours_at_the_top_Å": "O 1.99, O 2.07, O 2.10, O 2.23, O 2.26, O 2.26", "next_site_eV": 0.31, "neighbours_there_Å": "O 1.96, O 2.12, O 2.12, O 2.19, O 2.21, O 2.25", "guest_moves_Å": 5.0, "film's_largest_move_Å": 2.5, "lesser_sites_passed": 4}, {"top_eV": 5.07, "top_is": "the highest point of a pull or a band, as no saddle converged", "neighbours_at_the_top_Å": "O 1.96, O 2.00, O 2.03, O 2.05, O 2.30", "next_site_eV": 2.43, "neighbours_there_Å": "O 2.05, O 2.14, O 2.19, O 2.20, O 2.21, O 2.25, O 2.29", "guest_moves_Å": 3.6, "film's_largest_move_Å": 2.0, "lesser_sites_passed": 15}, {"top_eV": 5.49, "neighbours_at_the_top_Å": "O 1.90, O 1.97, O 2.00, O 2.04, O 2.72", "next_site_eV": 2.63, "neighbours_there_Å": "O 2.07, O 2.16, O 2.17, O 2.22, O 2.24, O 2.30, O 2.38, O 2.85", "guest_moves_Å": 5.0, "film's_largest_move_Å": 1.3, "lesser_sites_passed": 3}], "film's_bonds_changed_at_the_end": {"broken": {"Y–O": 45, "Si–O": 3}, "made": {"Y–O": 48, "Si–O": 2}}, "lasting_change_in_the_film_eV": -1.45}}}, "doubts": ["Some of these results are doubtful; see the notes after them."], "notes_on_the_results": {"doubts": ["The highest top in cell 1 is the highest point of a pull or a band, as no saddle converged, so it's rough."]}, "run_times": ["further relaxations at one charge, in r²SCAN at the searches' cutoff, in our DFT code, 2 runs (111 atoms): 71 to 76 s each on one H100.", "a stretch of the search for hops, in r²SCAN at the searches' cutoff, in our DFT code, 6 runs (111 atoms): 335 to 2,796 s each on one H100.", "searches for saddles and their ends with a learned potential, and not DFT, 6 runs (111 atoms): 405 to 745 s each on one shared H100.", "saddles from proposed paths, in r²SCAN at the searches' cutoff, in our DFT code, 3 runs (111 atoms): 90 to 117 s each on one H100.", "relaxations of the film with the guest taken out, in r²SCAN at the searches' cutoff, in our DFT code, 3 runs (110 atoms): 198 to 425 s each on 4 vCPUs (AMD EPYC 9755).", "single points in r²SCAN, with the search for lower states, in our DFT code, 9 runs (110 to 111 atoms): 140 to 677 s each on 8 vCPUs (AMD EPYC 9755).", "single points in r²SCAN, then r²SCAN+rVV10, then PBEsol, with the search for lower states, in our DFT code, 5 runs (111 atoms): 129 to 230 s each on 8 vCPUs (AMD EPYC 9755).", "single points in HSE06, then DD-PBE0, with the search for lower states, in our DFT code, 5 runs (111 atoms): 16 to 32 s each on one H100."]}